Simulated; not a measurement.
{"formula": "Ba4CuSb3O12", "space_group": "Im-3m", "property": "band gap", "method": {"name": "HSE06, without phonons or spin–orbit coupling", "program": "dft", "known_error": "In our tests on 80 compounds of Cu or Ag, HSE06 missed the measured gap by 0.35 eV on average, and was usually too narrow."}, "notes": ["Whether the gap is direct is left open, since the calculated cell is nearly 4 copies of a smaller one, whose bands it folds together.", "HSE06 with spin–orbit coupling isn't set up here for magnets.", "Spin–orbit coupling, which is left out, may change this gap.", "The remaining notes are on the crystal's structure and ground state.", "r²SCAN binds monovalent Cu in oxides too weakly against divalent Cu and the metal, by about 0.1 eV for each Cu atom in our test against measurement. So it makes Cu₂O unstable against CuO and Cu, though the real one is stable.", "Without a U, r²SCAN can turn an insulating oxide or halide with moments into a metal.", "r²SCAN can give a metal moments that are too large, or that the real one lacks, and can choose the wrong order."], "caution": "Some of these results are doubtful; see the notes after them.", "structure": {"cell": {"a": 8.258}, "sites": [["Ba", "8c", 0.25, 0.25, 0.25], ["Cu", "2a", 0, 0, 0], ["Sb", "6b", 0, 0.5, 0.5], ["O", "12d", 0.25, 0, 0.5], ["O", "12e", 0.2659, 0, 0]], "relaxed_in": "r²SCAN", "starting_structure": "a calculated one from the Alexandria database"}, "values": {"band_gap_eV": 0.16, "gap_type": null, "least_direct_gap_eV": null, "band_gap_with_spin_orbit_eV": null}, "ground_state": {"method": "r²SCAN", "program": "dft", "energy_above_hull_meV_per_atom": 2, "band_gap_eV": 0.0, "band_gap_with_spin_orbit_eV": 0.0, "magnetic_order": "ferromagnetic", "kind_of_order_is_decided_in_this_method": false}, "notes_on_the_results": {"notes": ["HSE06 loses the moments that r²SCAN has, so its result is for a state without any.", "The remaining notes are on the crystal's structure and ground state.", "The magnetic order is undecided, since no order with opposed spins was tried.", "Spin–orbit coupling takes the ground state's density of states at the Fermi level from 0.11 to 0.05 per eV per atom."]}, "run_times": {"this_property": ["HSE06 single point with band energies, 3 runs (20 atoms, 4×4×4 k-mesh, spin-polarised): from 95 s (bands at 2 k-points) to 2.1 min (bands at 3 k-points) on 16 vCPUs (AMD EPYC), summing to 5.5 min.", "PBEsol+U single point (20 atoms, 2×2×2 k-mesh, spin-polarised): 9 s on 4 vCPUs (AMD EPYC).", "HSE06 single point (20 atoms, 4×4×4 k-mesh, spin-polarised): 92 s on 16 vCPUs (AMD EPYC).", "Together these used 1.9 vCPU-hours."]}}